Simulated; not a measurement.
{"formula": "Ba3ZrF10", "space_group": "Cmcm", "property": "lattice thermal conductivity", "of": {"temperature_K": 600}, "method": {"name": "the phonons' Boltzmann equation with three-phonon, four-phonon and isotope scattering, and wave-like tunnelling between branches, on forces from r²SCAN", "program": "The DFT code, phono3py 4.13 and FourPhonon 1.3, with our own scripts for the force constants", "known_error": "In our tests near 300 K, some in PBEsol, crystals that were too anharmonic for this method or had imaginary modes came out at 0.3 to 4 times the measured value."}, "notes": ["The crystal is taken as perfectly ordered, and any mixing of its elements on one kind of site, as in a solid solution, would usually lower the conductivity, and greatly if their masses differ widely.", "An element's sites are numbered in the order in which the structure lists them.", "Wavevectors q are in the reciprocal axes of the conventional cell. After ≡ comes the shortest equivalent one.", "The remaining notes are on the crystal's structure and ground state.", "The gap of a halide in r²SCAN is typically 25 to 35% too narrow, by our tests."], "caution": "Some of these results are doubtful; see the notes after them.", "structure": {"cell": {"a": 10.989, "b": 13.303, "c": 6.093}, "sites": [["Ba", "4c", 0, 0.1116, 0.25], ["Ba", "8g", 0.2139, 0.3882, 0.25], ["Zr", "4c", 0, 0.6795, 0.25], ["F", "8e", 0.1386, 0, 0], ["F", "8f", 0, 0.3979, 0.0404], ["F", "8g", 0.1628, 0.5955, 0.25], ["F", "16h", 0.1171, 0.2313, 0.5399]], "relaxed_in": "r²SCAN", "starting_structure": "a calculated one from the Materials Project"}, "values": {"conductivity_W_per_m_K": null}, "ground_state": {"method": "r²SCAN", "program": "dft", "energy_above_hull_meV_per_atom": 3, "magnetic_order": "none"}, "notes_on_the_results": {"notes": ["The conductivity isn't settled, since at 600 K the calculated widths of its phonons are on average 15.8% of their frequencies, counting none as over 100%, and we trust this perturbation theory only up to 8%. The fitted force constants give no imaginary phonon.", "The solution itself came to 0.72 W/(m K), as a mean over directions. That and the figures below may be far off, and count as no values. In our tests, crystals that were too anharmonic mostly came out at 0.4 to 0.9 times their measured conductivities, but CuI at 4 times. The force constants were fitted to the forces in 50 randomly displaced supercells, with Born charges found by perturbation theory with r²SCAN.", "By direction, the solution came to 0.73 W/(m K) along a, 0.56 along b and 0.89 along c.", "The heat capacity is 2.52 MJ/(m³ K). In displacements as large as classical thermal motion's, the cubic forces are 26% of the harmonic ones. The strongest bonds set that figure, which says little of a loosely held atom. Over all the modes, most of which carry little heat, the phonons' widths are on average 15.8% of their frequencies. Four-phonon collisions make 31% of the scattering of those that carry the heat.", "Half of the heat is carried by phonons below 71 cm⁻¹, and nine tenths below 452, in a spectrum that reaches 546. Half is carried by free paths of over 0.54 nm, in modes that hold 3.0% of the heat capacity. Half is carried by phonons that are faster than 1.9 km/s, and half by those that live longer than 0.38 ps. These medians follow whichever modes still carry the heat, so more scattering can raise them.", "By frequency, in steps of 50 cm⁻¹ from zero, the shares of the heat are 40, 19, 7, 4, 4, 3, 5, 3, 4 and 7%, with 3% above 500. By branch, counted from the lowest at each wavevector, the first 6 carry 9, 21, 9, 4, 2 and 2%, and the other 78 together 53%.", "These are the 8 modes with the largest shares of the heat on this mesh of 210 wavevectors, each with its number of equivalent wavevectors, its frequency, speed and lifetime, and their joint share: branch 2 at q = (0, 0, 1/7), ×2, 19 cm⁻¹, 2.4 km/s, 5.4 ps, 2.5%; branch 3 at q = (0, 0, 1/7), ×2, 33 cm⁻¹, 4.0 km/s, 1.9 ps, 2.5%; branch 3 at q = (1/5, 0, 0), ×2, 27 cm⁻¹, 4.3 km/s, 2.3 ps, 2.5%; branch 2 at q = (1/5, 0, 1/7), ×4, 23 cm⁻¹, 2.3 km/s, 3.4 ps, 2.4%; branch 3 at q = (0, 1/3, 0), ×2, 36 cm⁻¹, 4.2 km/s, 1.5 ps, 2.3%; branch 2 at q = (0, 1/3, 1/7), ×4, 25 cm⁻¹, 2.1 km/s, 3.3 ps, 2.2%; branch 1 at q = (1/5, 0, 1/7), ×4, 21 cm⁻¹, 2.0 km/s, 3.6 ps, 2.0%; branch 2 at q = (0, 1/3, 0), ×2, 19 cm⁻¹, 2.3 km/s, 4.2 ps, 2.0%. The modes nearest Γ also stand for the longer waves that the mesh misses, so their shares, and those of the lowest frequencies, depend on the mesh. The four-phonon rates are sampled at random, so the lifetime and share of a mode that is scattered mostly that way can be far off.", "It would be 21% higher without four-phonon scattering, the same with one isotope of each element, and the same by relaxation times, which treat every collision as resisting the flow. Tunnelling between modes gives 71% of it, or 0.51 W/(m K), which is left out of the shares of the heat above. Our own correction for the longest sound waves, which phono3py's mesh samples poorly, gives 3% of the conductivity. In grains of 100 nm, whose walls scatter every phonon, it is 0.72 W/(m K), or 100% as much. That includes 0.51 W/(m K) of tunnelling, which was calculated again with the walls' scattering added to the modes' widths. Of the heat in those grains, tunnelling aside, half is carried below 75 cm⁻¹ and nine tenths below 464, and the lowest three branches carry 38%. With tunnelling, the conductivity within such a grain is 0.72 W/(m K) along a, 0.56 along b and 0.88 along c. Tunnelling isn't calculated again for the mean values without four-phonon scattering and with one isotope of each element, but is held at 0.51 W/(m K).", "By the fitted force constants, the lowest optical mode at Γ is 40 cm⁻¹, moving the atoms mostly along c, with 73% of its kinetic energy on Ba (73% on Ba2) and 27% on F; and the lowest mode of the waves that double the cell, at the zone-boundary point q = (1, 0, 0) ≡ (0, 1, 0), is 25 cm⁻¹, with 80% of its kinetic energy on F (43% on F2 and 20% on F4) and 19% on Ba (12% on Ba2). Under 40 cm⁻¹ the fit can be off by tens of cm⁻¹, and can hide a weak instability. A mode can be low because its atoms are heavy, so these shares needn't show which atom is held most loosely.", "At 600 K its phonons are strongly damped. Heat then also shifts their frequencies, which is left out, and can change the value by a third or more.", "A separate calculation of its harmonic spectrum, by frozen waves, found no imaginary mode at its own wavevectors."]}, "run_times": {"this_property": ["Drawing of randomly displaced supercells: 3 s on 4 vCPUs (AMD EPYC).", "r²SCAN single point, 52 runs: from 9 s (112 atoms, 2 k-points) to 27 s (140 atoms, 4 k-points) on 16 vCPUs, summing to 14 min.", "r²SCAN single point, 2 runs (84 atoms, 2 k-points): 17 s each on 4 vCPUs (AMD EPYC).", "r²SCAN DFPT permittivity and Born charges with their ground state (28 atoms, 24 k-points, further k-points of its own for the field's response): 15 s on 16 vCPUs (AMD EPYC).", "phono3py and FourPhonon, phonon Boltzmann transport with three-phonon scattering and randomly sampled four-phonon processes, after a fit of force constants to given forces (28 atoms, 210 three-phonon q-points): 7.0 min on 16 vCPUs (AMD EPYC).", "Together these used 5.6 vCPU-hours."]}}